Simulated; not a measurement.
{"material": "Mg₃La on SiGe(110)", "family": "metallic compounds on silicon and germanium", "design": {"semiconductor": "SiGe", "face": "(110)", "contact": "Mg3La"}, "name": "Mg₃La on SiGe(110)", "semiconductor": "SiGe", "semiconductor_face": "(110)", "contact": "Mg3La", "contact_structure": "relaxed from COD 1539226", "contact_space_group": "Fm-3m", "spin": "none, so any magnetic order is left out", "terminating_element": null, "segregated_element": null, "method": "Periodic cells of alternating semiconductor and contact, each with two interfaces and its own orientation of the contact, which takes the strain. The learned potential PET-MAD chose each cell's endings and arrangement. Our DFT code then relaxed all but the semiconductor's middle in r²SCAN (PAW, 480 eV). A barrier joins r²SCAN's Fermi level to the bulk's HSE06 band edges through the electrostatic potential in that middle, with spin–orbit coupling in the valence edge. It and the interface energy are means of the cell's two interfaces. The interface energy is against the bulk semiconductor and the strained contact, whose strain energy is the learned potential's, at the chemical potentials given, which are in the middle of any range that is left free, and against the pure element for any added atoms. That with no reservoir has each cell at the potentials that favour it least, of those that the two crystals allow. A relaxation has settled once its forces are under 0.12 eV/Å and the next step promises under 0.03 eV, or once they are under 0.35 eV/Å and two steps have gained under 0.03 eV.", "check_against_measurements": {"summary": "This method failed its comparison with measurements on such contacts. Against published barriers of 12 compound contacts on Si and Ge, half of them sputtered nitrides and most with one reading, it was 0.30 eV off (root mean square). The difference between two contacts was 0.36 eV off, which is worse than the 0.26 eV of predicting none, and had the right sign in only 7 of 18 pairs that differ by 0.2 eV or more. Three of the nitrides, including the worst miss, had an amorphous layer at the interface, which the calculation lacks, but it fails without them too. SiGe and interface energies are unchecked. So these values are this method's, and aren't known to be a real contact's.", "properties": {}}, "notes": ["every interface is clean and at 0 K; the search lets the outer 3 to 4 Å of each crystal mix, which for a reactive metal can take up most or all of the contact, as that may be only 11 Å thick", "the search is short and can miss the lowest arrangement, and the barriers have no image lowering or band bending", "the k-mesh is shifted to leave out the zone's centre, so states at a band's very edge aren't sampled; a negative barrier means that the Fermi level lies in the band, and its size is rough", "VASP supplied the band edges' small steps from the k-mesh to the true extrema, and the spin–orbit shift", "SiGe is an ordered crystal, which stands for the alloy with equal parts"], "caution": "Some of these results are doubtful; see the notes after them.", "electron_barrier_eV": 0.72, "hole_barrier_eV": 0.31, "hse06_band_gap_eV": 1.03, "interface_energy_J_per_m2": -0.92, "interface_energy_with_no_reservoir_J_per_m2": -0.73, "values_are": "means over the cells", "cells_without_a_result": 0, "barrier_standard_error_eV": 0.14, "barrier_standard_error_is": "from the 0.14 eV by which such a contact's cells usually scatter", "chemical_potentials_against_the_elements_eV": {"Si": 0.01, "Ge": 0.01, "Mg": -0.1, "La": -0.33}, "cells": [{"contact_face": "(110)", "contact_strains_percent": [4.5, 4.5], "area_angstrom2": 43.5, "formula": "Ge28La8Mg15Si28", "electron_barrier_eV": 0.72, "hole_barrier_eV": 0.31, "interface_energy_J_per_m2": -0.92, "k_mesh": [6, 4, 1], "largest_force_eV_per_angstrom": 0.079, "relaxation_settled": true, "thickest_mixed_layer_angstrom": 3.8, "contact_atoms": 23, "contact_atoms_over_3.6_angstrom_from_the_semiconductors": 7, "structure_from_the_learned_potential": {"lattice_angstrom": [[0.0, 5.545, 0.0], [-7.841, 0.0, 0.0], [2.356, -0.256, 41.507]], "species": ["Mg", "Mg", "Mg", "La", "Ge", "Si", "Ge", "La", "Si", "La", "Mg", "Ge", "Si", "Si", "Ge", "Si", "Ge", "Si", "Ge", "Si", "Si", "Ge", "Ge", "Si", "Si", "Ge", "Ge", "Si", "Si", "Ge", "Ge", "Si", "Si", "Ge", "Ge", "Si", "Si", "Ge", "Ge", "Si", "Si", "Ge", "Ge", "Si", "Si", "Ge", "Ge", "Ge", "Ge", "Si", "Si", "Ge", "Si", "Ge", "Si", "Si", "Ge", "Si", "Ge", "Mg", "Mg", "La", "La", "Ge", "Si", "Ge", "Si", "La", "Mg", "Mg", "Mg", "Mg", "La", "Mg", "Mg", "Mg", "La", "Mg", "Mg"], "cartesian_positions_angstrom": [[-0.819, 5.462, -15.918], [-5.295, 5.468, -16.071], [-6.958, 2.714, -15.679], [-3.045, 2.694, -15.316], [-3.069, 5.394, -13.994], [-5.472, 1.394, -13.82], [-0.624, 3.921, -13.733], [-0.401, 1.17, -12.527], [-3.676, 1.501, -12.303], [-5.519, 4.14, -12.224], [-2.184, 3.842, -11.392], [-5.915, 1.517, -10.047], [-3.878, 0.039, -9.944], [-7.828, 5.447, -9.846], [-1.904, 1.481, -9.811], [-5.866, 2.732, -7.926], [-3.94, 4.202, -7.893], [-1.969, 2.809, -7.824], [-7.814, 4.148, -7.829], [-3.929, -0.006, -5.893], [0.013, 0.009, -5.883], [-5.87, 1.405, -5.905], [-1.964, 1.386, -5.883], [-1.96, 2.772, -3.921], [-5.881, 2.772, -3.921], [-3.921, 4.158, -3.921], [0.0, 4.158, -3.921], [0.0, 0.0, -1.96], [-3.921, 0.0, -1.96], [-1.96, 1.386, -1.96], [-5.881, 1.386, -1.96], [-5.881, 2.772, 0.0], [-1.96, 2.772, 0.0], [0.0, 4.158, 0.0], [-3.921, 4.158, 0.0], [-3.921, 0.0, 1.96], [0.0, 0.0, 1.96], [-5.881, 1.386, 1.96], [-1.96, 1.386, 1.96], [-1.96, 2.772, 3.921], [-5.881, 2.772, 3.921], [-3.921, 4.158, 3.921], [0.0, 4.158, 3.921], [-0.001, -0.003, 5.897], [-3.925, -0.003, 5.886], [-1.961, 1.384, 5.881], [-5.883, 1.387, 5.888], [-3.93, 4.156, 7.85], [-7.84, 4.165, 7.874], [-1.958, 2.778, 7.836], [-5.894, 2.767, 7.857], [-1.94, 1.365, 9.772], [-3.937, 5.567, 9.802], [-5.913, 1.398, 9.835], [-7.843, 5.492, 9.891], [-1.947, 2.679, 11.78], [-3.939, 4.237, 11.784], [-5.91, 2.701, 11.871], [-7.855, 4.299, 12.022], [-3.769, 1.306, 13.338], [-2.22, 4.122, 13.932], [-0.317, 1.302, 14.4], [-5.568, 4.144, 14.515], [-5.265, 1.431, 15.792], [-3.039, 0.205, 15.833], [-0.436, 3.946, 15.938], [-6.756, -0.097, 17.144], [-2.956, 2.919, 17.252], [-6.779, 2.653, 17.862], [-1.347, 0.166, 17.99], [-4.422, 5.682, 18.248], [-1.031, 2.698, 20.17], [-6.917, -0.064, 20.357], [-4.749, 2.694, 20.338], [-2.714, -0.137, 20.712], [-4.857, -0.062, 22.99], [-2.702, 2.664, 22.963], [-0.638, -0.138, 23.368], [-6.753, 2.669, 22.91]]}, "structure_relaxed_in_r2scan": {"lattice_angstrom": [[0.0, 5.545, 0.0], [-7.841, 0.0, 0.0], [2.505, -0.376, 41.51]], "species": ["Mg", "Mg", "Mg", "La", "Ge", "Si", "Ge", "La", "Si", "La", "Mg", "Ge", "Si", "Si", "Ge", "Si", "Ge", "Si", "Ge", "Si", "Si", "Ge", "Ge", "Si", "Si", "Ge", "Ge", "Si", "Si", "Ge", "Ge", "Si", "Si", "Ge", "Ge", "Si", "Si", "Ge", "Ge", "Si", "Si", "Ge", "Ge", "Si", "Si", "Ge", "Ge", "Ge", "Ge", "Si", "Si", "Ge", "Si", "Ge", "Si", "Si", "Ge", "Si", "Ge", "Mg", "Mg", "La", "La", "Ge", "Si", "Ge", "Si", "La", "Mg", "Mg", "Mg", "Mg", "La", "Mg", "Mg", "Mg", "La", "Mg", "Mg"], "cartesian_positions_angstrom": [[-0.996, 5.343, -16.088], [-5.558, 5.707, -16.18], [-7.319, 2.684, -15.929], [-3.407, 2.943, -15.154], [-3.955, 5.649, -13.878], [-6.08, 1.522, -13.812], [-0.802, 3.7, -13.826], [-1.164, 0.876, -12.687], [-4.4, 1.778, -12.187], [-5.993, 4.286, -12.064], [-2.508, 3.598, -11.413], [-5.64, 1.323, -9.944], [-3.636, -0.106, -9.824], [-7.797, 5.548, -9.913], [-1.831, 1.542, -9.761], [-5.724, 2.77, -7.928], [-3.769, 4.163, -7.8], [-1.823, 2.789, -7.763], [-7.706, 4.178, -7.908], [-3.864, 0.013, -5.864], [0.096, -0.02, -5.9], [-5.819, 1.404, -5.917], [-1.87, 1.362, -5.856], [-1.96, 2.772, -3.921], [-5.881, 2.772, -3.921], [-3.921, 4.158, -3.921], [0.0, 4.158, -3.921], [0.0, 0.0, -1.96], [-3.921, 0.0, -1.96], [-1.96, 1.386, -1.96], [-5.881, 1.386, -1.96], [-5.881, 2.772, 0.0], [-1.96, 2.772, 0.0], [0.0, 4.158, 0.0], [-3.921, 4.158, 0.0], [-3.921, 0.0, 1.96], [0.0, 0.0, 1.96], [-5.881, 1.386, 1.96], [-1.96, 1.386, 1.96], [-1.96, 2.772, 3.921], [-5.881, 2.772, 3.921], [-3.921, 4.158, 3.921], [0.0, 4.158, 3.921], [-0.003, -0.004, 5.891], [-3.927, -0.008, 5.885], [-1.966, 1.38, 5.876], [-5.886, 1.382, 5.884], [-3.934, 4.144, 7.845], [-7.845, 4.152, 7.857], [-1.959, 2.765, 7.833], [-5.898, 2.756, 7.854], [-1.94, 1.346, 9.766], [-3.937, 5.547, 9.793], [-5.913, 1.384, 9.833], [-7.839, 5.469, 9.871], [-1.952, 2.688, 11.754], [-3.935, 4.216, 11.777], [-5.906, 2.671, 11.871], [-7.855, 4.288, 12.007], [-3.755, 1.293, 13.296], [-2.2, 4.112, 13.961], [-0.239, 1.338, 14.36], [-5.55, 4.185, 14.51], [-5.15, 1.489, 15.805], [-3.01, 0.204, 15.833], [-0.396, 3.949, 15.962], [-6.733, -0.045, 17.102], [-2.884, 2.921, 17.394], [-6.708, 2.696, 17.851], [-1.293, 0.179, 17.966], [-4.395, 5.678, 18.196], [-0.942, 2.75, 20.239], [-6.838, -0.045, 20.226], [-4.774, 2.701, 20.373], [-2.715, -0.028, 20.689], [-4.901, 0.119, 22.923], [-2.735, 2.819, 22.994], [-0.649, 0.066, 23.33], [-6.821, 2.794, 22.918]]}}], "notes_on_the_results": {"notes": ["in its cell the two crystals have mixed, so the interface isn't abrupt: the barrier there is that of the mixed layer found, and not of the contact's own crystal and face, and the interface energy includes the heat of that reaction, as far as this thin cell and short search let it go", "the search could add or remove atoms at the chemical potentials given, as if from a reservoir, and the interface energy includes what that gained; had the two crystals been their only source, with pure elements left over, the same cells would give −0.73 J/m², or less if those elements reacted in turn"]}, "run_times": ["structure search with the learned potential PET-MAD, 3 runs (79 to 156 atoms): 547 to 1,014 s each on 16 vCPUs (AMD EPYC).", "r²SCAN relaxation in our DFT code (79 atoms): 178 s on 16 vCPUs (AMD EPYC).", "r²SCAN single point in our DFT code (79 atoms): 324 s on 16 vCPUs (AMD EPYC)."]}